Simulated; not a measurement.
{"fragment": "cyclo[C(CH2)CHCHCHCHCH]", "formula": "C7H7", "face": "Mo(110)", "about": "Part of a network of reactions for the thermal atomic layer deposition of Mo on itself. The slab was cut from the crystal at rev-vdW-DF2's lattice (a = 3.149 Å), and is 6.7 Å thick, with its lowest 50% of atoms held. In rev-vdW-DF2's tests of this slab with Cl, CO and an adatom, a finer k-mesh than the energies' moved an energy of adsorption by up to 0.03 eV (1.5%), a wider cell (where the site was the same) by 0.02 eV (0.8%), and more held layers by 0.02 eV (0.9%), where the percentages are of those energies' mean size. ", "method": "Plane-wave PAW DFT. rev-vdW-DF2 made the structures and vibrations, from starts that learned potentials proposed, and r²SCAN+rVV10, optB88-vdW and RPBE are single points on those structures. optB88-vdW is close kin to rev-vdW-DF2, so their agreement shows little, and RPBE has no dispersion, so it binds large fragments too weakly. A star marks what is adsorbed. Each fragment is alone in its cell on a clean face, where a film that grows is crowded and rough. Energies are electronic, with no zero-point energy unless they say so. The slab is Mo64, with its lowest 32 atoms held, in a cell of 1.12 nm² by 22.5 Å, with a dipole correction. Its k-mesh is 2×2 shifted for structures and 3×3 for energies, which are extrapolated from a Gaussian smearing of 0.2 eV. Each energy had a search for lower electronic states. rev-vdW-DF2's also tested for a magnet, and the other methods have spin only where it found one. Free molecules and solids were relaxed in rev-vdW-DF2 too, in cells and meshes of their own, and each method has one cutoff for them and the slab. Atoms count as bonded within 1.22 times the sum of their covalent radii plus 0.1 Å, and hollows of different stacking aren't told apart. Wavenumbers are with the slab held still, so by the reduced mass the stretch of a bond to one of its atoms is too low, by up to about half where that atom is much the lighter.", "search": "The learned potential PET-MAD relaxed 112 starts, which were made by docking it at random sites. It then tried 96 changes to the lowest. Another learned potential relaxed 144 more starts. DFT relaxed 5 of the proposed structures.", "known_errors": ["Against 9 binding energies of H, O and small molecules on Ru, Rh and Ir, derived from measurements, the mean absolute error was 0.33 eV (29% of the mean size) in rev-vdW-DF2, 0.49 (43%) in r²SCAN+rVV10, 0.33 (29%) in optB88-vdW and 0.29 (25%) in RPBE. In rev-vdW-DF2, all of them were too strong. RPBE's error is mostly that of NH₃ and two alkanes, which it binds too weakly or not at all. In rev-vdW-DF2, 7 differences between them of over 0.2 eV (0.61 on average) were 25% off, and 100% had the right sign. So rev-vdW-DF2 missed our pass mark (0.2 eV and 25%, with differences under 50% off and 85% right in sign). Trends between faces are barely tested. No measured case had a halogen, a precursor or a large ligand, or was on Mo or a compound.", "A random 75 early fragments were searched again, about three times as hard and from another seed. In rev-vdW-DF2 that found a state over 0.1 eV lower (3% of a mean formation energy) in 6 of them, by at most 0.8 eV. The larger ones among them had had about 50 to 65 starts on PET-MAD, where later ones have 112."], "first_starts_that_became_something_else_on_PET-MAD": {"cyclo[C(CH2)CCHCHCHCH]* + H*": 7, "cyclo[C(CH2)CHCHCCHCH]* + H*": 1, "cyclo[C(CH2)CHCCHCHCH]* + H*": 1, "[CH2][C]1[C][CH][CH]2[CH][CH]12* + H*": 1, "others": 1}, "formation_energy_eV": {"reaction": "7 CH4(g) → cyclo[C(CH2)CHCHCHCHCH]* + 10.5 H2(g)", "rev-vdW-DF2": 4.23, "r²SCAN+rVV10": 4.88, "optB88-vdW": 4.42, "RPBE": 6.93, "range": "2.70 eV, 53% of their mean size (0.65 eV without RPBE)", "signs": "agree"}, "in_rev-vdW-DF2": {"bonded": "C to 3 Mo (×2); C to 1 Mo (×3); C to 2 Mo (×2)", "bonds_to_the_slab_Å": {"C1–Mo(s)": [2.28, 2.63, 2.63], "C4–Mo(s)": [2.16], "C5–Mo(s)": [2.54, 2.64], "C7–Mo(s)": [2.22], "C9–Mo(s)": [2.52, 2.63, 2.63], "C11–Mo(s)": [2.22], "C13–Mo(s)": [2.54, 2.64]}, "own_bonds_Å": {"C1–C4": 1.47, "C4–C5": 1.46, "C5–C7": 1.43, "C7–C9": 1.46, "C9–C11": 1.46, "C4–C13": 1.46, "C11–C13": 1.43}, "bader_charge_e": -1.25, "bader_charges_e": {"C1": -0.36, "C4": -0.14, "C5": -0.17, "C7": -0.18, "C9": -0.25, "C11": -0.17, "C13": -0.17}, "work_function_eV": {"clean": 4.84, "with_it": 4.09}, "d_band_centre_of_the_bonded_atoms_when_clean_eV": -0.21, "largest_move_of_a_slab_atom_Å": 0.08, "wavenumbers_cm-1": "85 136 139 232 250 286 350 381 496 498 553 554 627 653 663 683 728 816 826 850 908 935 961 984 1012 1076 1079 1153 1228 1293 1316 1321 1336 1356 1402 2770 2821 2836 2973 2975 3072 3079", "poses_and_their_eV_above_it_on_the_structures_mesh": [["C to 2 Mo (×3); C to 1 Mo (×4)", 0.0], ["C to 3 Mo (×2); C to 1 Mo (×3); C to 2 Mo (×2)", 0.0], ["C to 3 Mo; C to 2 Mo (×4); C to 1 Mo (×2)", 0.27], ["C to 2 Mo (×4); C to 1 Mo (×3)", 0.32]], "structure_Å": "C1 0.00 0.00 1.92; H2 0.08 1.05 2.28; H3 -0.97 -0.43 2.27; C4 1.18 -0.83 2.20; C5 2.51 -0.24 2.19; H6 2.58 0.81 2.50; C7 3.68 -1.06 2.28; H8 4.58 -0.68 2.77; C9 3.52 -2.49 2.04; H10 4.40 -3.11 2.32; C11 2.23 -3.12 2.28; H12 2.17 -4.09 2.77; C13 1.06 -2.28 2.19; H14 0.09 -2.70 2.50; Mo(s) 1.06 -0.75 0.05; Mo(s) 0.12 1.82 0.03; Mo(s) -1.68 -0.72 0.03; Mo(s) 3.81 -0.75 0.08; Mo(s) 1.98 -3.34 0.08; Mo(s) 4.77 -3.37 0.03"}, "run_times": ["a search for a fragment's poses with the learned potential PET-MAD (78 atoms): 484 s on 16 vCPUs (AMD EPYC).", "relaxations with a learned potential, and not DFT (78 atoms): 24 s on one shared H100.", "rev-vdW-DF2 relaxation of a slab, 6 runs (64 to 78 atoms): 29 to 165 s each on 16 vCPUs (AMD EPYC).", "rev-vdW-DF2 single point on a slab, with a search for lower electronic states, 4 runs (64 to 78 atoms): 19 to 361 s each on 16 vCPUs (AMD EPYC).", "r²SCAN+rVV10 single point on a slab, with a search for lower electronic states, 2 runs (64 to 78 atoms): 123 to 200 s each on 16 vCPUs (AMD EPYC).", "optB88-vdW single point on a slab, with a search for lower electronic states, 2 runs (64 to 78 atoms): 37 to 61 s each on 16 vCPUs (AMD EPYC).", "RPBE single point on a slab, with a search for lower electronic states, 2 runs (64 to 78 atoms): 32 to 54 s each on 16 vCPUs (AMD EPYC).", "rev-vdW-DF2 force constants of an adsorbate by finite differences in the DFT code, 3 runs (78 atoms): 408 to 581 s each on 16 vCPUs (AMD EPYC)."]}